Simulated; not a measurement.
{"formula": "MgHf2ZrRh4", "space_group": "R-3m", "property": "electric field gradients and quadrupole couplings", "method": {"name": "r²SCAN", "program": "dft", "known_error": "In our tests on 74 crystals, 83 quadrupole couplings of various elements lay typically 10% from the measured ones, and within 25% four times in five, though small ones can be far off."}, "notes": ["The gradients are for atoms at rest. Vzz is the tensor's principal value of largest size. A coupling is the size of eQVzz/h, for the isotope's tabulated quadrupole moment Q (Stone, IAEA, INDC(NDS)-0833, 2021). A site's number counts its element's sites in the structure's order.", "Spin–orbit coupling is left out, which can move the gradients at and beside Hf. In our tests it moved some heavy elements' by next to nothing, and Bi's in Bi₂Se₃ by over half."], "caution": "Some of these results are doubtful; see the notes after them.", "values": {"sites": {"Mg": {"Vzz_1e21_V_per_m2": 0.16, "asymmetry": 0.0, "Vzz_axis": "along c (towards a neighbouring Rh)", "isotope": "25Mg", "quadrupole_coupling_size_MHz": 0.761, "highest_NQR_line_MHz": 0.228}, "Hf": {"Vzz_1e21_V_per_m2": 0.83, "asymmetry": 0.0, "isotope": "177Hf", "quadrupole_coupling_size_MHz": 67.3, "highest_NQR_line_MHz": 14.4}, "Zr": {"Vzz_1e21_V_per_m2": -0.11, "asymmetry": 0.0, "isotope": "91Zr", "quadrupole_coupling_size_MHz": 0.462, "highest_NQR_line_MHz": 0.139}, "Rh1": {"Vzz_1e21_V_per_m2": -1.72, "asymmetry": 0.0}, "Rh2": {"Vzz_1e21_V_per_m2": 3.7, "asymmetry": 0.0}}}, "structure": {"cell": {"a": 4.568, "c": 22.362}, "sites": [["Mg", "3a", 0, 0, 0], ["Hf", "6c", 0, 0, 0.255], ["Zr", "3b", 0, 0, 0.5], ["Rh", "6c", 0, 0, 0.1278], ["Rh", "6c", 0, 0, 0.3781]], "relaxed_in": "r²SCAN", "starting_structure": "a calculated one from the Alexandria database"}, "ground_state": {"method": "r²SCAN", "program": "dft", "energy_above_hull_meV_per_atom": 50, "magnetic_order": "none"}, "notes_on_the_results": {"notes": ["At Mg, a coarser mesh of k-points changes the gradient by 8%.", "At Hf, Zr, Rh1 and Rh2, a coarser mesh of k-points may change the gradient by up to a quarter, or by 0.04 × 10²¹ V/m² where it is small."]}, "run_times": {"this_property": ["r²SCAN single point with electric field gradients (8 atoms, 2,916 k-points): 13 s on 16 vCPUs (AMD EPYC).", "r²SCAN single point with electric field gradients (8 atoms, 1,372 k-points): 54 s on 4 vCPUs (Intel Xeon).", "Together these used 7.1 vCPU-minutes."]}}